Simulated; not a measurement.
{"formula": "Gd4Al4O11", "space_group": "Pm", "property": "relaxed structure and formation energy", "method": {"name": "r²SCAN", "program": "dft", "known_error": "On oxides and halides in our tests, it missed measured formation enthalpies by 0.07 eV per atom and volumes by 1% on average. Its competing phases and elements may have used one too. Put on one zero, their energies agreed within 0.13 meV per atom in nine of ten, but about one magnetic run in fifty ended in another state."}, "notes": ["A learned potential took the relaxation's first steps, and DFT finished it. No distortion of lower symmetry was looked for, except any that an order of spins or orbitals brings, so the crystal may be unstable against one.", "The hull is built from a list of measured and predicted phases of these elements, in the same method. Most of those were relaxed by a learned potential and then loosely by DFT, which in a few left the potential's cell as it was.", "A label such as Gd1 counts that element's sites, in the structure's order.", "The formation energy is relative to ferromagnetic hcp Gd, fcc Al and O₂ molecules.", "Our list of phases has no other structure of this formula, so none was compared.", "The gap in r²SCAN is typically 20 to 30% too narrow, by our tests.", "r²SCAN can choose the wrong magnetic order, or give one to a crystal that really has none."], "structure": {"cell": {"a": 5.243, "b": 7.415, "c": 5.298, "beta": 90.17}, "sites": [["Gd", "1a", 0, 0, 0], ["Gd", "1a", 0.4848, 0, 0.5013], ["Gd", "1b", 0.4994, 0.5, 0.5746], ["Gd", "1b", 0.9855, 0.5, 0.0781], ["Al", "2c", 0.4931, 0.2511, 0.0383], ["Al", "2c", 0.9919, 0.2515, 0.5392], ["O", "1a", 0.5633, 0, 0.0547], ["O", "1a", 0.9211, 0, 0.5516], ["O", "1b", 0.422, 0.5, 0.0233], ["O", "2c", 0.2094, 0.2144, 0.2553], ["O", "2c", 0.2766, 0.2126, 0.7536], ["O", "2c", 0.7098, 0.2891, 0.3228], ["O", "2c", 0.7767, 0.2862, 0.823]], "relaxed_in": "r²SCAN", "before_relaxation": {"source": "a calculated one from the Open Quantum Materials Database", "space_group": "Pm", "cell": {"a": 5.221, "b": 7.386, "c": 5.315, "beta": 90.14}, "sites": [["Gd", "1a", 0, 0, 0], ["Gd", "1a", 0.4823, 0, 0.5017], ["Gd", "1b", 0.4969, 0.5, 0.5882], ["Gd", "1b", 0.9826, 0.5, 0.0928], ["Al", "2c", 0.4919, 0.2513, 0.0456], ["Al", "2c", 0.9909, 0.2545, 0.5467], ["O", "1a", 0.5657, 0, 0.0629], ["O", "1a", 0.9162, 0, 0.5616], ["O", "1b", 0.4154, 0.5, 0.0288], ["O", "2c", 0.204, 0.2125, 0.2581], ["O", "2c", 0.2798, 0.2114, 0.7565], ["O", "2c", 0.704, 0.2915, 0.3335], ["O", "2c", 0.779, 0.2896, 0.8342]]}}, "values": {"formation_energy_eV_per_atom": -3.402, "energy_above_hull_meV_per_atom": 75, "cohesive_energy_eV_per_atom": 6.65, "band_gap_eV": 1.25, "gap_is_direct": false, "least_direct_gap_eV": 1.29, "density_g_per_cm3": 7.36, "volume_Å3_per_atom": 10.84, "magnetic_order": "ferrimagnetic", "kind_of_order_is_decided_in_this_method": true, "net_moment_μB_per_formula_unit": 0.0, "dimensions_of_bonding": 3, "is_polar": true, "nearest_neighbours_Å": {"Al–O": 1.88, "Gd–O": 2.3}, "neighbours": {"Gd1 and Gd2": "10 O (8 at 2.30 to 2.62 and 2 at 2.95 to 2.97 Å) [2 more O at 3.12 to 3.14 Å]", "Gd3": "10 O (7 at 2.34 to 2.61 and 3 at 2.95 to 3.11 Å) and 6 Al (2 at 3.07, 2 at 3.18 and 2 at 3.24 Å)", "Gd4": "7 O at 2.31 to 2.60 Å and 2 Al at 3.06 Å [1 more O at 2.97 Å]", "Al1": "6 O at 1.88 to 1.91 Å [AlO₆ octahedron]", "Al2": "5 O (1 at 1.89, 3 at 1.90 and 1 at 1.91 Å) and 6 Gd at 3.06 to 3.25 Å [AlO₅ square pyramid]", "O1, O2 and O3": "2 Al at 1.88 to 1.90 Å (157° apart) and 4 Gd (2 at 2.30 to 2.41 and 2 at 2.95 to 2.97 Å)", "O4, O5, O6 and O7": "2 Al at 1.89 to 1.91 Å (157 to 158° apart) and 3 Gd at 2.34 to 2.62 Å"}, "shortest_distances_of_other_pairs_Å": {"Gd–Gd": 3.67, "Al–Al": 3.69}, "lowest_mixture_of_other_formulas": [{"formula": "GdAlO3", "space_group": "Pnma", "share_of_atoms": 0.936, "formation_energy_eV_per_atom": -3.579, "structure_is_from": "the Materials Project"}, {"formula": "GdAl2", "space_group": "Fd-3m", "share_of_atoms": 0.035, "formation_energy_eV_per_atom": -0.568, "structure_is_from": "the Materials Project"}, {"formula": "Gd2O3", "space_group": "Ia-3", "share_of_atoms": 0.029, "formation_energy_eV_per_atom": -3.722, "structure_is_from": "the Materials Project"}], "energy_above_that_mixture_meV_per_atom": 75}, "notes_on_the_results": {"notes": ["Through its 7 to 10 O, each Gd shares faces with 1 to 4 Gd and 0 to 4 Al, edges with 2 to 4 Gd and 4 to 6 Al, and corners with 5 to 10 Gd and 0 to 2 Al. Through its 6 O, Al1 shares faces with 4 Gd, edges with 4 Gd, and corners with 6 Al (Al–O–Al 157 to 158°). Through its 5 O, Al2 shares faces with 2 Gd, edges with 5 Gd, and corners with 1 Gd and 5 Al (Al–O–Al 157 to 158°).", "Its opposed Gd moments are equal, as in an antiferromagnet, and it counts as ferrimagnetic only because no symmetry relates their sites.", "The band gap runs from the top of the valence bands at the zone-boundary point k = (0.5, 0.5, −0.5) in the spin of the positive moments to the bottom of the conduction bands at the zone-boundary point k = (0, 0, 0.5) in the other. The least direct gap within one spin lies at the zone-boundary point k = (0.5, 0.5, −0.5). Here k is in the reciprocal axes of the conventional cell."]}, "run_times": {"relaxation_and_ground_state": ["The learned potential PET-OMat, first guess at the structure, which DFT may not use (19 atoms): 12 s on 4 vCPUs (Intel Xeon).", "r²SCAN single point, 12 runs (19 atoms, spin-polarised): from 19 s (54 k-points, light settings) to 37 s (54 k-points) on 4 vCPUs, summing to 4.8 min.", "r²SCAN single point, 30 runs (spin-polarised): from 10 s (19 atoms, 72 k-points, light settings) to 33 s (38 atoms, 96 k-points) on 16 vCPUs, summing to 7.9 min.", "r²SCAN relaxation (19 atoms, 54 k-points, spin-polarised, 6 steps): 21 s on 16 vCPUs (AMD EPYC).", "r²SCAN single point with band energies, 2 runs (19 atoms, 192 k-points, spin-polarised): 30 s (bands at 43 k-points) and 46 s (bands at 108 k-points) on 16 vCPUs (AMD EPYC).", "Together these used 2.9 vCPU-hours."]}}